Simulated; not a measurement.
{"material": "amorphous Hf₀.₆Ca₀.₄O₁.₃₇N₀.₁₅ on 4H-SiC", "family": "amorphous insulators on GaN and silicon carbide", "design": {"channel": "4H-SiC", "host": "Hf", "guest": "Ca", "share": 0.4, "nitrogen": 0.1}, "what": "one cell of amorphous Hf₀.₆Ca₀.₄O₁.₃₇N₀.₁₅", "formula": "Ca16Hf24N6O55", "method": "Quenched from the melt with the learned potential PET-MAD, which also gave the vibrations, and relaxed with its cell in r²SCAN (our DFT code). The gap with vibrations is from one snapshot, so its difference from the gap at rest is noisy. A gap is at Γ. It passes over one filled level for every 20 anions, and up to as many empty ones that are spread over fewer than ten atoms. The optical permittivity is from r²SCAN in VASP.", "check_against_measurements": {"summary": "Barriers for holes were compared with 18 photoemission values from three groups, mostly of simple oxides on GaN. A change of insulator within one group's values was 0.63 eV off, against 1.03 eV for predicting no change, but among the metal oxides alone it was hardly better than predicting no change. Barriers for electrons failed the same check (1.6 eV off, no better than no change), and oxynitrides, the interface's own dipole and the other properties are unchecked.", "properties": {"barrier for holes": {"bar": "missed, with an error in a change of 0.63 eV, where 0.5 was allowed and predicting no change gives 1.03", "least_change_taken_as_resolved": "0.65 eV"}}, "failed": {"barrier for electrons": "an error in a change of 1.63 eV, against a bar of 0.50 and 1.60 for predicting no change"}}, "known_limit": "Against 12 measured cases on GaN and SiC, ten of this method's conduction edges were within about 0.8 eV, as often high as low. MgO's was about 3 eV too low, and that of an oxide of Al and Ti 1.5 eV too high. So a change in the barrier for electrons between insulators was no better than predicting none.", "caveats": ["By our own rule, a cell is partly crystallised if its cations' strongest Bragg peak is over half a perfect crystal's. Glassy ones have 0.15 to 0.4 of it, and some lie between.", "The hybrid's gaps of these glasses can miss those of real films by about 2 eV either way. Silica's is 9.9 eV against a measured 8.9 (Afanas'ev and Stesmans, 2000), and MgO's barriers on GaN are 2.3 eV for holes and 0.1 for electrons, against a measured 1.2 and 2.8 (Supardan and colleagues, 2019)."], "quench_ps": 13.8, "partly_crystallised": false, "density_g_cm3": 6.756, "optical_permittivity_zz": 3.917, "gap_ev": {"r2scan": 3.881, "hse06": 4.71, "dielectric_dependent_pbe0": 5.486, "dielectric_dependent_pbe0_with_vibrations": 5.264}, "cations": {"Ca": {"anions_around": 6.062, "median_bond_angstrom": 2.399}, "Hf": {"anions_around": 5.625, "median_bond_angstrom": 2.085}}, "largest_force_left_ev_angstrom": 0.051, "structure_from_learned_potential": {"lattice_angstrom": [[11.349, 0.0, 0.0], [0.0, 11.349, 0.0], [0.0, 0.0, 11.349]], "sites_fractional": [["Ca", 0.1758, 0.8674, 0.8207], ["Hf", 0.1449, 0.0341, 0.5169], ["Hf", 0.432, 0.7283, 0.827], ["O", 0.2468, 0.4344, 0.7499], ["Hf", 0.6389, 0.2503, 0.7116], ["O", 0.6666, 0.8925, 0.1701], ["O", 0.3083, 0.7525, 0.9513], ["Hf", 0.189, 0.7383, 0.567], ["O", 0.0453, 0.9903, 0.9192], ["Hf", 0.1913, 0.7859, 0.2944], ["O", 0.9687, 0.0665, 0.5181], ["Ca", 0.9736, 0.6112, 0.2216], ["O", 0.3272, 0.0233, 0.5193], ["O", 0.1208, 0.8979, 0.6229], ["N", 0.1676, 0.9693, 0.3504], ["Hf", 0.6487, 0.2155, 0.038], ["O", 0.7645, 0.1299, 0.1218], ["Hf", 0.9663, 0.8531, 0.0349], ["Ca", 0.4637, 0.8403, 0.548], ["Ca", 0.618, 0.478, 0.1469], ["Hf", 0.6957, 0.5807, 0.4633], ["Hf", 0.697, 0.7726, 0.0218], ["O", 0.3733, 0.8278, 0.2189], ["O", 0.2844, 0.2644, 0.9612], ["O", 0.451, 0.4468, 0.0455], ["O", 0.5671, 0.2565, 0.5447], ["O", 0.743, 0.364, 0.0473], ["Hf", 0.3707, 0.4147, 0.8975], ["Ca", 0.9723, 0.2645, 0.459], ["O", 0.0961, 0.7755, 0.1435], ["Hf", 0.1361, 0.3689, 0.0735], ["Hf", 0.8986, 0.6622, 0.786], ["Ca", 0.8963, 0.8036, 0.5212], ["O", 0.2579, 0.1813, 0.7457], ["Hf", 0.7987, 0.0572, 0.5198], ["N", 0.3847, 0.4058, 0.4279], ["Ca", 0.3809, 0.2366, 0.1483], ["Ca", 0.153, 0.5994, 0.8381], ["O", 0.7347, 0.6584, 0.877], ["Ca", 0.6529, 0.9221, 0.786], ["O", 0.4918, 0.1246, 0.0016], ["N", 0.9524, 0.9744, 0.1725], ["Ca", 0.3881, 0.9295, 0.043], ["O", 0.0301, 0.2044, 0.289], ["O", 0.3059, 0.7805, 0.4434], ["O", 0.9867, 0.436, 0.1166], ["O", 0.8012, 0.8958, 0.9402], ["Hf", 0.1463, 0.1363, 0.9064], ["Hf", 0.9984, 0.5481, 0.5148], ["O", 0.2914, 0.0115, 0.8928], ["O", 0.6961, 0.41, 0.7633], ["N", 0.0259, 0.2346, 0.819], ["O", 0.5297, 0.0815, 0.7293], ["O", 0.4679, 0.5575, 0.8175], ["Hf", 0.7952, 0.0041, 0.2459], ["O", 0.2344, 0.362, 0.2117], ["O", 0.0472, 0.4488, 0.3738], ["Hf", 0.1269, 0.3112, 0.6959], ["Ca", 0.8574, 0.3654, 0.8806], ["O", 0.0286, 0.6766, 0.6483], ["O", 0.2857, 0.0597, 0.1718], ["O", 0.2252, 0.4971, 0.9856], ["O", 0.0905, 0.1934, 0.0645], ["N", 0.793, 0.6227, 0.6298], ["O", 0.7932, 0.1503, 0.3612], ["O", 0.7156, 0.1849, 0.8702], ["O", 0.5977, 0.7114, 0.406], ["Hf", 0.6479, 0.5776, 0.7299], ["O", 0.853, 0.7256, 0.0984], ["Ca", 0.3746, 0.5189, 0.6081], ["Ca", 0.8816, 0.07, 0.8083], ["O", 0.5439, 0.8359, 0.9341], ["Ca", 0.8689, 0.2886, 0.1979], ["N", 0.3047, 0.7309, 0.7006], ["Ca", 0.3503, 0.6221, 0.0999], ["O", 0.1565, 0.2179, 0.5415], ["O", 0.7887, 0.9173, 0.403], ["O", 0.8645, 0.6035, 0.4025], ["Hf", 0.4097, 0.1368, 0.8429], ["O", 0.5137, 0.9381, 0.3759], ["O", 0.5745, 0.6775, 0.1334], ["Hf", 0.0973, 0.0737, 0.2099], ["O", 0.7867, 0.1879, 0.6395], ["O", 0.0671, 0.7276, 0.4098], ["O", 0.0196, 0.7548, 0.8832], ["O", 0.5668, 0.2851, 0.1977], ["Hf", 0.2294, 0.465, 0.3591], ["O", 0.9963, 0.4004, 0.6064], ["O", 0.5632, 0.7592, 0.7052], ["Ca", 0.3683, 0.2083, 0.5612], ["O", 0.2402, 0.6099, 0.2638], ["O", 0.4744, 0.3017, 0.8011], ["Hf", 0.5325, 0.3185, 0.3814], ["O", 0.9674, 0.5199, 0.8359], ["O", 0.803, 0.938, 0.6563], ["O", 0.6616, 0.4473, 0.3524], ["Hf", 0.5481, 0.8021, 0.2673], ["O", 0.4158, 0.175, 0.3503], ["O", 0.5695, 0.5321, 0.5797], ["Hf", 0.3574, 0.0124, 0.3387], ["O", 0.1898, 0.5564, 0.5222]]}, "structure_after_r2scan": {"lattice_angstrom": [[11.015, 0.217, -0.06], [0.217, 11.787, -0.729], [-0.06, -0.729, 11.199]], "sites_fractional": [["Ca", 0.1993, 0.8825, 0.8051], ["Hf", 0.1304, 0.018, 0.5174], ["Hf", 0.4438, 0.727, 0.7994], ["O", 0.2693, 0.4125, 0.7353], ["Hf", 0.634, 0.2391, 0.7224], ["O", 0.6919, 0.9042, 0.1441], ["O", 0.3315, 0.7564, 0.9365], ["Hf", 0.1774, 0.7203, 0.5589], ["O", 0.0378, 0.0197, 0.8317], ["Hf", 0.1841, 0.7879, 0.3002], ["O", 0.9431, 0.0216, 0.5223], ["Ca", 0.9587, 0.6024, 0.2425], ["O", 0.3229, 0.0173, 0.5167], ["O", 0.1317, 0.8872, 0.6138], ["N", 0.1717, 0.9679, 0.3385], ["Hf", 0.6538, 0.2177, 0.029], ["O", 0.7773, 0.1377, 0.1152], ["Hf", 0.9992, 0.8097, 0.0334], ["Ca", 0.4505, 0.8534, 0.5511], ["Ca", 0.6191, 0.4796, 0.1796], ["Hf", 0.6789, 0.6028, 0.4899], ["Hf", 0.7172, 0.7506, 0.0244], ["O", 0.4311, 0.8586, 0.2314], ["O", 0.3074, 0.2772, 0.9711], ["O", 0.4647, 0.4955, 0.06], ["O", 0.5366, 0.314, 0.5809], ["O", 0.7463, 0.3607, 0.0584], ["Hf", 0.3988, 0.425, 0.9128], ["Ca", 0.9164, 0.2151, 0.4851], ["O", 0.1512, 0.7648, 0.1202], ["Hf", 0.1404, 0.3799, 0.0341], ["Hf", 0.904, 0.678, 0.7833], ["Ca", 0.8956, 0.8193, 0.5039], ["O", 0.2468, 0.1767, 0.755], ["Hf", 0.7096, 0.0225, 0.4903], ["N", 0.3741, 0.414, 0.4031], ["Ca", 0.3659, 0.2317, 0.1655], ["Ca", 0.1823, 0.6082, 0.8339], ["O", 0.7507, 0.6082, 0.8907], ["Ca", 0.6367, 0.9498, 0.8206], ["O", 0.5174, 0.0892, 0.9871], ["N", 0.9753, 0.9621, 0.1322], ["Ca", 0.4138, 0.9297, 0.0377], ["O", 0.9758, 0.1551, 0.2948], ["O", 0.297, 0.7673, 0.4393], ["O", 0.9863, 0.4488, 0.0948], ["O", 0.834, 0.8179, 0.9077], ["Hf", 0.1315, 0.1416, 0.9014], ["Hf", 0.9665, 0.5271, 0.5241], ["O", 0.283, 0.034, 0.9203], ["O", 0.7218, 0.3826, 0.7739], ["N", 0.0531, 0.3005, 0.8681], ["O", 0.5019, 0.1176, 0.7068], ["O", 0.478, 0.5401, 0.8163], ["Hf", 0.8175, 0.0227, 0.2235], ["O", 0.2079, 0.3553, 0.1961], ["O", 0.0119, 0.4473, 0.3558], ["Hf", 0.1223, 0.3185, 0.7058], ["Ca", 0.8732, 0.4278, 0.9179], ["O", 0.9982, 0.6904, 0.6243], ["O", 0.298, 0.0579, 0.1794], ["O", 0.2369, 0.5053, 0.9809], ["O", 0.0881, 0.1891, 0.0761], ["N", 0.795, 0.579, 0.6395], ["O", 0.747, 0.1289, 0.3684], ["O", 0.7196, 0.147, 0.8545], ["O", 0.5984, 0.7366, 0.4253], ["Hf", 0.662, 0.5344, 0.7514], ["O", 0.8875, 0.7095, 0.101], ["Ca", 0.3772, 0.5052, 0.6045], ["Ca", 0.875, 0.0562, 0.7303], ["O", 0.576, 0.7976, 0.9262], ["Ca", 0.9139, 0.2954, 0.1796], ["N", 0.2931, 0.695, 0.6891], ["Ca", 0.3401, 0.651, 0.0986], ["O", 0.1261, 0.191, 0.5584], ["O", 0.7758, 0.8996, 0.3592], ["O", 0.8426, 0.6211, 0.4167], ["Hf", 0.4018, 0.1434, 0.859], ["O", 0.5469, 0.9673, 0.4188], ["O", 0.6359, 0.6829, 0.1642], ["Hf", 0.103, 0.0664, 0.2008], ["O", 0.7571, 0.1641, 0.6094], ["O", 0.0485, 0.745, 0.3862], ["O", 0.0602, 0.7654, 0.864], ["O", 0.5584, 0.2885, 0.1959], ["Hf", 0.21, 0.4691, 0.3415], ["O", 0.9867, 0.3839, 0.6026], ["O", 0.4556, 0.8825, 0.7512], ["Ca", 0.3632, 0.1968, 0.5782], ["O", 0.2245, 0.6043, 0.2581], ["O", 0.5201, 0.2891, 0.8814], ["Hf", 0.5258, 0.3209, 0.3915], ["O", 0.9926, 0.5473, 0.8259], ["O", 0.7402, 0.9277, 0.6311], ["O", 0.6434, 0.4567, 0.3906], ["Hf", 0.61, 0.8252, 0.2851], ["O", 0.4259, 0.1716, 0.3696], ["O", 0.5527, 0.6266, 0.6345], ["Hf", 0.3688, 0.0105, 0.3392], ["O", 0.1592, 0.545, 0.5153]]}, "run_times": ["r²SCAN and HSE06 on the channel's crystal in our DFT code (8 atoms): 8 s on 16 vCPUs (Intel Xeon).", "melt, quench and vibrations of the glass with PET-MAD, 6 runs (101 atoms): 1,464 to 1,918 s each on 4 vCPUs (AMD EPYC).", "r²SCAN relaxation of the glass in our DFT code, 6 runs (101 atoms): 268 to 666 s each on 16 vCPUs (Intel Xeon).", "levels of the glass in our DFT code, once with HSE06 and twice with dielectric-dependent PBE0, 6 runs (101 atoms): 669 to 1,122 s each on 16 vCPUs (Intel Xeon).", "melt and quench of the insulator on the channel with PET-MAD, 10 runs (280 atoms): 559 to 4,342 s each on 16 vCPUs (AMD EPYC, Intel Xeon).", "r²SCAN relaxation of the stack in our DFT code, 10 runs (376 atoms): 267 to 807 s each on 16 vCPUs (Intel Xeon)."]}